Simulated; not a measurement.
{"formula": "Hf2PdCu3", "space_group": "P4mm", "property": "orbital make-up of the electronic states", "method": {"name": "r²SCAN, with Löwdin's projections of the states", "program": "our DFT code", "known_error": "In our tests on 61 crystals, our DFT code and VASP agreed within 0.05 eV on a centre and 1 point on a share nine times in ten, but another choice of orbitals often changes a share by 10 to 60% of itself, and typically moves a centre by 0.1 eV, or by 0.3 for an early metal's d and 0.7 for a metal's p."}, "notes": ["Our DFT code projects the states on free atoms' orbitals, made orthogonal by Löwdin's method, and our own script averages over energy, so counts and shares are approximate.", "A shell's centre is the mean energy of the middle 80% of its filled states, over all its element's atoms, and its marks are the means around their 10% and 90% points. Its count includes its share of the bonds, so a formally empty shell has one too.", "Energies are from the Fermi level, and states are counted down to −12 eV, or −17 for Hf 5d. A shell may have gaps between its marks, so its centre is a mean and needn't be a level. Weight in a distant band can pull a mark far out, and the centre too.", "Densities of states are of both spins, and are converged to about 5%, except beside narrow peaks and in dips. Those at the Fermi level are averaged over about 0.1 eV, so beside a steep edge they take in its tail.", "The rest of the states lies in shells that aren't named, such as most elements' outer s, or in no orbital, as between the atoms. Most metals' empty p shells aren't projected on, so their neighbours' counts and shares take in part of that weight.", "These states are calculated without spin–orbit coupling, which would split Hf 5d."], "caution": "The crystal's structure or ground state is in some doubt; see the notes after the results.", "values": {"filled_shells": {"Hf 5d": {"electrons_per_atom": 3.2, "centre_eV": -2.82, "lower_mark_eV": -5.3, "upper_mark_eV": -0.5}, "Pd 4d": {"electrons_per_atom": 9.2, "centre_eV": -3.89, "lower_mark_eV": -5.2, "upper_mark_eV": -2.3}, "Cu 3d": {"electrons_per_atom": 9.6, "centre_eV": -3.63, "lower_mark_eV": -4.7, "upper_mark_eV": -2.7}}, "states_at_the_fermi_level_per_eV_per_atom": 0.33, "mean_states_per_eV_per_atom_in_ranges_from_the_fermi_level": {"−1.5 to 0 eV": 0.44, "−0.3 to 0 eV": 0.43, "0 to 0.3 eV": 0.22, "0 to 1.5 eV": 0.52}, "shares_at_the_fermi_level_percent": {"Hf 5d": 63, "Cu 3d": 10, "Pd 4d": 5, "the rest": 22}, "states_at_the_fermi_level_per_eV_per_atom_of_its_element": {"Hf 5d": 0.62, "Pd 4d": 0.1, "Cu 3d": 0.068}}, "structure": {"cell": {"a": 3.338, "c": 8.297}, "sites": [["Hf", "1a", 0, 0, 0], ["Hf", "1b", 0.5, 0.5, 0.4961], ["Pd", "1a", 0, 0, 0.667], ["Cu", "1a", 0, 0, 0.3217], ["Cu", "1b", 0.5, 0.5, 0.1719], ["Cu", "1b", 0.5, 0.5, 0.8353]], "relaxed_in": "r²SCAN", "starting_structure": "a calculated one from the Open Quantum Materials Database"}, "ground_state": {"method": "r²SCAN", "program": "our DFT code", "energy_above_hull_meV_per_atom": 26, "magnetic_order": "ferromagnetic", "kind_of_order_is_decided_in_this_method": false}, "notes_on_the_results": {"notes": ["Within 1.5 eV of the Fermi level the density of states, per eV and atom and averaged over about 0.1 eV, is highest (1.04) at +1.35 eV. Within 1.5 eV of the Fermi level it is lowest (0.22) at +0.20 eV.", "The remaining notes are on the crystal's structure and ground state.", "The magnetic order is undecided, since a rougher run with opposed spins, which are slight within the atomic spheres, ended near or below parallel spins and wasn't followed up. DFT often gives a metal weak moments that the real one lacks, so this one's may not be real."]}, "run_times": {"this_property": ["Our DFT code, r²SCAN single point with density of states (6 atoms, 605 k-points, 3,200-point k-mesh for the density of states, spin-polarised): 60 s on 16 vCPUs (AMD EPYC)."]}}